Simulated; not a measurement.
{"formula": "Hf3Ir2Ga3", "space_group": "P-62m", "property": "Bader charges", "method": {"name": "r²SCAN, with Bader's analysis of the density", "program": "our DFT code", "known_error": "In our tests on over 100 crystals, our DFT code's and VASP's mean charges of an element differed by 0.01 e in the median, and by about 0.3 e at most, in perchlorates, where our DFT code's match a calculation with all the electrons."}, "notes": ["A Bader charge is not an oxidation state: in a salt it's usually smaller, and in an alloy it also counts how the atoms share the space.", "Our own script averages the atoms' charges, and gives any maximum of the density on a bond between two like atoms of a non-metal or metalloid to those atoms.", "Electrons between the atoms, as in an electride, count as an atom's unless the density has a maximum there.", "The values leave out spin–orbit coupling."], "values": {"mean_charges_e": {"Hf": 1.68, "Ir": -1.91, "Ga": -0.4}, "mean_basin_volumes_Å3": {"Hf": 13.3, "Ir": 22.7, "Ga": 19.2}}, "structure": {"cell": {"a": 7.193, "c": 3.19}, "sites": [["Hf", "3f", 0.4051, 0, 0], ["Ir", "2d", "1/3", "2/3", 0.5], ["Ga", "3g", 0.7686, 0, 0.5]], "relaxed_in": "r²SCAN", "starting_structure": "a calculated one from the Alexandria database"}, "ground_state": {"method": "r²SCAN", "program": "our DFT code", "energy_above_hull_meV_per_atom": 108, "magnetic_order": "none"}, "run_times": {"this_property": ["Our DFT code, r²SCAN single point with Bader charges (8 atoms, 735 k-points): 45 s on 4 vCPUs (Intel Xeon)."]}}